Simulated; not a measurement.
{"formula": "Al7BN8", "space_group": "Cm", "property": "point defect", "of": {"defect": "interstitial N"}, "method": {"name": "r²SCAN supercell at one k-point, searched from several starting structures in PBEsol, relaxed in VASP, given its energies by single points in our DFT code, corrected for its size, and set against HSE06's band edges, with VASP's changes of energy in a larger supercell of 240 atoms", "program": "VASP 6.6.1 for the supercells' structures, with our DFT code for their energies, our DFT code for the band edges and the permittivity, and pydefect 0.10.1 for the correction", "known_error": "This sort of defect wasn't checked systematically, but donors' levels deeper than 0.1 eV were 0.4 eV from measured ones on average, and anion vacancies' 0.6 eV; formation energies were 0.5 eV off for Schottky and Frenkel pairs, nearly all in halides, and a like calculation of neutral oxygen vacancies was 0.8 eV off; those tests had no larger supercell. All those tests but the oxygen vacancies' had VASP's energies for the supercells, and not our DFT code's. The cells weren't relaxed again in our DFT code, which would usually change the energies only slightly. A capture's relaxation and emission peak are more sensitive to that."}, "notes": ["Charges from +3 to −3 were calculated, in a supercell of 96 atoms whose images lie 9.8 Å apart. There, at one mean-value k-point, away from Γ, VASP relaxed 98 defect structures with PBEsol, and then, with r²SCAN, the best at each charge that the defect held. A relaxation stops, often at its first step in the second functional, once it is predicted to gain under 4 meV more in the first or 8 meV in the second, and that gain is counted. One that runs out of steps may have up to 50 meV left. The size correction (after Kumagai and Oba) uses a static permittivity of 8.9 to 9.6 by axis.", "The remaining notes are on the crystal's structure and ground state.", "The gap in r²SCAN is typically 20 to 30% too narrow, by our tests."], "caution": "Some of these results are doubtful; see the notes after them.", "structure": {"cell": {"a": 9.765, "b": 6.091, "c": 7.182, "beta": 132.7}, "sites": [["Al", "2a", 0, 0, 0], ["Al", "2a", 0.0951, 0, 0.6771], ["Al", "2a", 0.5158, 0, 0.004], ["Al", "4b", 0.2637, 0.2519, 0.5113], ["Al", "4b", 0.3422, 0.2446, 0.1726], ["B", "2a", 0.5887, 0, 0.6741], ["N", "2a", 0.3235, 0, 0.0039], ["N", "2a", 0.4203, 0, 0.6709], ["N", "2a", 0.7938, 0, 0.9766], ["N", "2a", 0.9055, 0, 0.6749], ["N", "4b", 0.0727, 0.2707, 0.5221], ["N", "4b", 0.1504, 0.2458, 0.1743]], "relaxed_in": "r²SCAN", "starting_structure": "an ordered model of a disordered alloy, made by putting other elements into a structure from the Materials Project or the Crystallography Open Database and relaxing it with the learned potential PET-OMat"}, "values": {"host_band_gap_eV": 5.09, "stable_charges": [3, 2, 0, -1, -3], "further_charges_may_be_stable": true, "transition_levels": [{"charges": "+3/+2", "above_valence_band_eV": 0.74, "below_conduction_band_eV": 4.34}, {"charges": "+2/0", "above_valence_band_eV": 1.52, "below_conduction_band_eV": 3.57}, {"charges": "0/-1", "above_valence_band_eV": 2.66, "below_conduction_band_eV": 2.42}, {"charges": "-1/-3", "above_valence_band_eV": 3.56, "below_conduction_band_eV": 1.53}], "formation_energy_with_fermi_level_at_valence_band_top_eV": {"+3": -0.07, "+2": 0.67, "+1": 2.24, "0": 3.71, "-1": 6.38, "-2": 10.79, "-3": 13.49}, "formation_energy_with_fermi_level_in_mid_gap_eV": 3.71, "growth_for_these_energies": {"favours_the_defect": "most", "chemical_potentials_from_elements_at_0_K_eV": {"N": -1.03}, "in_equilibrium_with": ["the phases into which the crystal would decompose, in its place", "N₂ gas at 1000 K and 1 bar"]}, "opposite_growth": {"chemical_potentials_from_elements_at_0_K_eV": {"N": -2.76}, "in_equilibrium_with": ["the phases into which the crystal would decompose, in its place", "elemental B", "solid AlN from the Materials Project"], "adds_to_formation_energy_eV": 1.73}, "unpaired_electrons": {"+3": 0, "+2": 1, "0": 1, "-1": 0, "-3": 0}, "capture_of_a_carrier": {"charge_before": -1, "captures": "hole", "zero_phonon_line_eV": 2.66, "relaxation_energy_eV": 1.18, "mean_phonon_energy_meV": 76, "huang_rhys_factor": 15.5, "classical_barrier_to_nonradiative_capture_eV": 0.47, "emission_peak_if_radiative_eV": 1.49, "emission_width_at_300_K_eV": 0.74}}, "ground_state": {"method": "r²SCAN", "program": "our DFT code", "energy_above_hull_meV_per_atom": 136, "magnetic_order": "none"}, "notes_on_the_results": {"notes": ["Aligned by the mean electrostatic potential, HSE06's valence-band top lies 0.67 eV below r²SCAN's, and its conduction-band bottom 0.06 eV above r²SCAN's, whose gap is 4.35 eV with the supercell's settings. Unless it is said below, a deep level stays put while those edges move, so its depth changes by that edge's shift.", "The formation energies and levels are from single points in our DFT code with r²SCAN, at the same k-point, on the structures that VASP relaxed: the perfect cell's and the defect's at charges of +3, +2, +1, 0, −1, −2 and −3. The elements' energies are our DFT code's too, as the chemical potentials are. The structures, the spins, the orbitals that decide which states count, the changes in the larger supercell and the relaxation that follows a capture are VASP's. So are r²SCAN's own gap and band edges above.", "With r²SCAN, VASP also relaxed the states that are stable or nearly so in a larger supercell, of 240 atoms whose images lie 14.4 Å apart, and corrected them likewise. That changed their energies by −0.35 eV at +3, −0.30 eV at +2, −0.06 eV at +1, −0.06 eV at 0, −0.04 eV at −1, 0.00 eV at −2 and +0.02 eV at −3. The results include those changes, while the structures, the relaxation that follows a capture and any other state's energy are the first cell's. Counting from the valence-band top, the first cell alone gave (+3/+2) at 0.70 eV; (+2/+1) at 1.33 eV; (+1/0) at 1.47 eV; (0/−1) at 2.65 eV; (−1/−3) at 3.53 eV.", "The level (+2/0) takes more than one electron at once, but there the charge +1 lies 0.05 eV higher, so near that a negative U isn't shown. The level (−1/−3) takes more than one electron at once (negative U), and there the charge −2 lies 0.86 eV higher.", "At a charge of −3, it has 6 Al at 1.92 to 2.02 Å and 1 N at 2.35 Å. At a charge of −1, it has 1 N at 1.51 Å and 2 Al at 1.83 Å, and one N atom has moved 0.8 Å away from it. At a charge of 0, with one unpaired electron and 60% of the atoms' spin on one N, it has 1 N at 1.38 Å, and one N atom has moved 0.7 Å away from it. At a charge of +2, with one unpaired electron and 78% of the atoms' spin on two N, it has 1 N at 1.19 Å, and one Al atom has moved 1.0 Å away from it. At a charge of +3, it has 1 N at 1.13 Å, and one Al atom has moved 1.0 Å away from it.", "These energies put the crystal 136 meV per atom above its competing phases of other formulas, so it is taken as level with them, which narrows the chemical potentials' range or fixes them. From its element at 0 K, whatever else that would form, it costs 1.03 eV less.", "At a charge of −1 the defect can capture a hole from the valence-band top, which frees 2.66 eV. The atoms then move, by 2.4 amu^½ Å in mass-weighted distance, and give 1.18 eV to phonons, so the emission peaks at 1.49 eV. Of that relaxation, 0.24 eV is the correction for the cell's size, mostly for the ions' polarisation beyond it. The motion and its forces are only those within the cell. By the forces that set off that motion, the phonons' mean energy is 76 meV, and so the Huang–Rhys factor is 16. That makes the band 0.70 eV wide at half its height in the cold, and 0.74 eV at 300 K. The two states' parabolas cross 0.47 eV up, which is the classical barrier to capture without light. Any error in HSE06's gap passes into these energies. Stiff modes rule the phonons' mean energy, so the Huang–Rhys factor is a lower bound. In our tests in GaN, this method's emission peaks were 0.15 to 0.9 eV too low.", "The search stops at a charge of +3, though the defect has more electrons to lose. So a level may be missing, and the formation energy too high where the Fermi level is low.", "N₂ is taken as no richer than at 1000 K and 1 bar, and all else is at 0 K. With the Fermi level less than 0.02 eV above the valence-band top, or less than 0.59 eV below the conduction-band bottom, its energy is below zero, so it would form until it had pushed the Fermi level back. No growth is in equilibrium with so unstable a crystal. Its own atoms' chemical potentials are on average 0.14 eV higher than those that are used, and one element's may be several times that, which would shift the formation energies, but not the levels.", "The size correction reaches 2.0 eV in the first supercell, so the energy at a charge of +3 is less sure. Each charge's spin was chosen in PBEsol, at a k-point that splits degenerate levels, so a higher one may be the true one. Only its likeliest places were calculated, so a lower one may have been missed. Only the nearest neighbours are listed, so longer bonds may be left out. HSE06 often makes so wide a gap too narrow, by a few tenths of an eV or, in the widest, by over 2 eV, so levels may lie further from one edge or both than is given, and one just inside the true gap may be missed. The edges' error also passes into the formation energies of charged states, and of those with a shallow or localised carrier."]}, "run_times": {"this_property": ["Our DFT code, r²SCAN single point, 9 runs: from 10 s (16 atoms, 4×4×4 k-mesh) to 61 s (97 atoms, 1 k-point, spin-polarised, charged cell) on 4 vCPUs, summing to 5.5 min.", "Our DFT code, HSE06 single point (16 atoms, 32 k-points): 18 s on 16 vCPUs (AMD EPYC).", "Our DFT code, r²SCAN single point with band energies (16 atoms, 108 k-points, bands at 4 k-points): 11 s on 4 vCPUs (AMD EPYC).", "Our DFT code, r²SCAN DFPT Γ-point phonons, permittivity and Born charges with their ground state (16 atoms, 4×4×4 k-mesh, further k-points of its own for the field's response): 24 s on 16 vCPUs (AMD EPYC).", "pydefect, finite-size charge corrections, 108 runs: 2 to 4 s each on 4 vCPUs, summing to 4.0 min.", "Its runs, timed or not, include those on the perfect crystal, and any on an element, but not those behind its hull of competing phases."]}}